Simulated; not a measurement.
{"formula": "YScSn2", "space_group": "Pmc2_1", "property": "optical response and colour of a metal", "method": {"name": "r²SCAN", "program": "dft", "known_error": "In our tests on 21 metals, its reflectance near 633 nm missed the measured one by 4 percentage points in the median, but by 19 to 28 in copper, TiN and AuAl₂, and in an earlier test by 38 in VN."}, "notes": ["The spectrum is that of independent particles, without local fields or spin–orbit coupling. The free electrons' damping isn't calculated, but taken as 0.1 eV. The transitions between bands are smeared by 0.1 eV, and their lifetimes, which would smooth peaks and dips, are left out.", "A reflectance is a flat surface's at normal incidence, and the colour is that of its mirror reflection in daylight. They and ε are means over polarisations. The film is free-standing and has that mean ε, and the sunlight is AM1.5G. The sphere is far smaller than the wavelength, and a value for a range is a mean over photon energy.", "The lowest plasmon is taken as the first energy at which ε₁ rises through zero with an ε₂ under 2, or under 5 if that zero is sharp. The strongest peak of energy loss can lie far higher. Over 8 eV ε₁ often grazes zero, so the plasmon can be many eV wide, and another zero could have counted. Its energy hasn't been tested against measurement."], "structure": {"cell": {"a": 4.189, "b": 5.981, "c": 8.218}, "sites": [["Y", "2a", 0, 0.1239, 0], ["Sc", "2b", 0.5, 0.3783, 0.365], ["Sn", "2a", 0, 0.4091, 0.6362], ["Sn", "2b", 0.5, 0.0878, 0.7292]], "relaxed_in": "r²SCAN", "starting_structure": "a calculated one from the Alexandria database"}, "values": {"unscreened_plasma_energy_of_free_electrons_eV": 3.31, "least_unscreened_plasma_energy_over_polarisations_eV": 1.83, "polarisation_of_plasmon_and_onset": "along a", "lowest_plasmon_eV": 13.95, "interband_onset_eV": null, "reflectance_percent": {"450 nm": 47, "550 nm": 45, "633 nm": 47, "650 nm": 47}, "permittivity_at_633_nm": {"ε1": 7.1, "ε2": 18}, "interband_ε2": {"0.5 eV": 22, "0.75 eV": 35, "1 eV": 24, "1.25 eV": 13, "1.5 eV": 15, "2 eV": 18, "3 eV": 15, "5 eV": 10}, "colour_CIELAB": {"L*": 73, "a*": 2, "b*": -1, "C*": 2}, "sunlight_absorbed_by_an_opaque_piece_percent": 51, "daylight_through_a_10_nm_film_percent": 28, "width_of_hyperbolic_range_eV": 0.2, "absorption_of_a_small_sphere_in_water_um2_per_um3": {"400 to 700 nm": 13, "700 to 1350 nm": 6.9}, "mean_interband_ε2_from_800_to_2500_nm": 22}, "ground_state": {"method": "r²SCAN", "program": "dft", "energy_above_hull_meV_per_atom": 85, "magnetic_order": "none"}, "notes_on_the_results": {"notes": ["The free electrons' plasma energy is 3.31 eV (4.9 along a, 2.3 along b and 1.8 along c). The plasmon is given for light polarised along a, where the crystal conducts best. That polarisation's ε₁ first rises through zero at 1.33 eV, but with an ε₂ of 8.8 that is too damped to count as a plasmon. The lowest zero that is sharp, or has little loss, is the plasmon at 13.95 eV.", "Up to 8 eV, the mean ε₂ of the transitions between bands has local peaks of 36 at 0.8 eV and 18 at 2.0 eV. For light polarised along a, the ε₂ of the transitions between bands is already over 1 at 0.3 eV, the lowest energy that is looked at, so no onset is given. A clear window, in which it stays under 1 just above the plasmon, is looked for only where the plasmon lies under 5 eV.", "Between 0.5 and 5 eV, a small sphere of it in water absorbs with its most prominent peak at 1.28 eV, where its cross-section for each volume is 9.3 μm² per μm³ and ε is −1.7 + 9.2i for the polarisation that absorbs most. By 5 eV that cross-section has risen further, to 51. The sphere's plasmon needs ε₁ near −3.5 and a small ε₂.", "From 0.42 eV to 0.62 eV the crystal is hyperbolic: ε₁ is negative for one polarisation and positive for another, and in both larger in size than ε₂. The loss matters least at 0.48 eV, where ε is −82 + 41i along a, 30 + 29i along b and 26 + 23i along c. Its lower end is set by the positive ε₁, and just beyond it ε is 22 + 22i along c. Its upper end is set by the positive ε₁, and just beyond it ε is 40 + 40i along b."]}, "run_times": {"this_property": ["r²SCAN single point with independent-particle optics (8 atoms, 320 k-points, 160-point k-mesh for the optics, 130 bands, k·p interpolation between the k-points): 2.3 min on 4 vCPUs (Intel Xeon)."]}}